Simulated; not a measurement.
{"formula": "InGa7As8", "space_group": "F-43m", "property": "Seebeck coefficient against doping and temperature", "of": {"carriers": "holes"}, "method": {"name": "Boltzmann equation at a constant relaxation time, on r²SCAN's bands with spin–orbit coupling", "program": "The DFT code and BoltzTraP2 26.3.1", "known_error": "In our tests on 18 doped crystals with gaps under 1 eV in r²SCAN, it missed 76 measured coefficients by 24 μV/K in the median, and nine in ten by under 100."}, "notes": ["BoltzTraP2 interpolated the bands from 59 k-points that symmetry leaves distinct, and misses further points near the edges by about 1 meV.", "Each mass is that of one parabolic band with as many holes and the same conductivity or Seebeck coefficient. Those are of the holes alone, and count the undoped crystal's own among them.", "While one sign of carrier conducts, the coefficient depends on how the relaxation time changes with energy, and not on its length. The second set of values has scattering in proportion to the density of states, which in doped crystals missed measurements by more, nearly always falling short, and sometimes had the wrong sign.", "Doping only moves the Fermi level in the static crystal's bands, which is crude at 10²¹ per cm³. Phonon drag and polarons are left out, and whether the crystal can be so doped or so heated isn't calculated."], "caution": "Some of these results are doubtful; see the notes after them.", "values": {"net_doping_per_cm3": [1e+18, 1e+19, 1e+20, 1e+21], "seebeck_coefficient_microvolt_per_K": {"300 K": [443, 251, 102, 40], "600 K": [549, 360, 184, 75], "900 K": [223, 423, 244, 102]}, "seebeck_coefficient_with_scattering_by_density_of_states_microvolt_per_K": {"300 K": [380, 192, 54, 19], "600 K": [236, 281, 113, 37], "900 K": [-363, 82, 160, 54]}, "conductivity_over_relaxation_time_1e18_per_ohm_m_s": {"300 K": [0.065, 0.64, 5.9, 53], "600 K": [0.06, 0.59, 5.7, 53], "900 K": [0.097, 0.57, 5.5, 52]}, "undoped_seebeck_coefficient_microvolt_per_K": {"600 K": -359, "900 K": -227}, "undoped_seebeck_coefficient_with_scattering_by_density_of_states_microvolt_per_K": {"600 K": -446, "900 K": -285}, "undoped_conductivity_over_relaxation_time_1e18_per_ohm_m_s": {"600 K": 0.012, "900 K": 0.14}, "undoped_carriers_of_each_sign_per_cm3": {"600 K": 2.3e+16, "900 K": 3.2e+17}, "fermi_level_below_the_valence_band_top_eV": {"300 K": [-0.07, 0.0, 0.1, 0.37], "600 K": [-0.2, -0.07, 0.07, 0.36], "900 K": [-0.34, -0.17, 0.03, 0.34]}, "conductivity_mass_in_electron_masses": {"300 K": [0.44, 0.44, 0.48, 0.53], "600 K": [0.47, 0.47, 0.49, 0.53], "900 K": [0.5, 0.5, 0.51, 0.54]}, "seebeck_mass_in_electron_masses": {"300 K": [0.68, 0.69, 0.79, 1.4], "600 K": [0.81, 0.82, 0.9, 1.3], "900 K": [0.94, 0.95, 1.0, 1.2]}, "highest_power_factor_over_relaxation_time_1e10_W_per_m_K2_s": {"300 K": 8.6, "600 K": 30, "900 K": 54}, "doping_at_that_power_factor_per_cm3": {"300 K": 1e+21, "600 K": 1e+21, "900 K": 8e+20}, "seebeck_coefficient_at_that_power_factor_microvolt_per_K": {"300 K": 40, "600 K": 77, "900 K": 114}, "with_a_coefficient_of_at_least_100_microvolt_per_K": {"highest_power_factor_over_relaxation_time_1e10_W_per_m_K2_s": {"300 K": 6.2, "600 K": 28}, "doping_at_that_power_factor_per_cm3": {"300 K": 1e+20, "600 K": 5e+20}, "seebeck_coefficient_at_that_power_factor_microvolt_per_K": {"300 K": 100, "600 K": 101}}, "gap_of_these_bands_eV": 0.57}, "structure": {"cell": {"a": 11.448}, "sites": [["In", "4a", 0, 0, 0], ["Ga", "4b", 0.5, 0.5, 0.5], ["Ga", "24g", 0.0001, 0.25, 0.25], ["As", "16e", 0.1298, 0.1298, 0.1298], ["As", "16e", 0.625, 0.625, 0.625]], "relaxed_in": "r²SCAN", "starting_structure": "an ordered model of a disordered alloy, made by putting other elements into a structure from the Materials Project or the Crystallography Open Database and relaxing it with the learned potential PET-OMat"}, "ground_state": {"method": "r²SCAN", "program": "dft", "energy_above_hull_meV_per_atom": 14, "magnetic_order": "none"}, "notes_on_the_results": {"notes": ["The undoped crystal's own electrons and holes change the coefficient by 10 μV/K or more up to 10¹⁸ per cm³ at 900 K, and the second set's often at heavier doping and lower temperature too. Those values hang on the gap, and on giving electrons and holes the same relaxation time. r²SCAN usually makes a gap too narrow. HSE06 gives these bands a gap of 1.00 eV.", "The bands have a gap of 0.57 eV, against a gap of 0.68 eV without spin–orbit coupling.", "Within 0.3 eV of their top, the valence bands have maxima at Γ (one valley, shared by 2 bands).", "The undoped values hang on the gap, and the coefficient above all on the assumption that electrons and holes have the same relaxation time. At 600 K they hold only for a perfect crystal, since a real one's defects can outnumber so few carriers. At 300 K the gap is too wide for the sums to give them.", "The highest power factor is sought among the dopings of 10¹⁷ to 10²¹ per cm³ that give the coefficient the carriers' own sign, and leave the Fermi level within 0.5 eV of the gap. At 300 K it is still rising at one of those limits. At 300 and 600 K its coefficient is under 100 μV/K in size, so the carriers' own conduction of heat would leave a poor thermoelectric.", "The remaining notes are on the crystal's structure and ground state.", "At its size, the gap in r²SCAN is typically 20 to 40% too narrow, by our tests, and can be under half the real one."]}, "run_times": {"this_property": ["r²SCAN+SOC single point with band energies, 4 runs (16 atoms, 4×4×4 k-mesh): from 21 s (bands at 7 k-points) to 44 s (bands at 40 k-points) on 16 vCPUs (AMD EPYC), summing to 2.2 min.", "BoltzTraP2, band interpolation and Boltzmann transport (16 atoms, 26 bands, 59 irreducible k-points): 8 s on 4 vCPUs (AMD EPYC).", "BoltzTraP2, band interpolation and search for valleys (16 atoms, 26 bands, 59 irreducible k-points): 7 s on 4 vCPUs (AMD EPYC).", "Together these used 36 vCPU-minutes."]}}